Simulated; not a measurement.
{"formula": "SrNi2Ir", "space_group": "Pmmn", "property": "electric field gradients and quadrupole couplings", "method": {"name": "r²SCAN", "program": "our DFT code", "known_error": "These runs use's own PAW data, which differ from the ground state's."}, "notes": ["The gradients are for atoms at rest. Vzz is the tensor's principal value of largest size. A coupling is the size of eQVzz/h, for the isotope's tabulated quadrupole moment Q (Stone, IAEA, INDC(NDS)-0833, 2021).", "Spin–orbit coupling is left out, which can move the gradients at and beside Ir. In our tests it moved some heavy elements' by next to nothing, and Bi's in Bi₂Se₃ by over half."], "caution": "Some of these results are doubtful; see the notes after them.", "structure": {"origin_choice": 2, "cell": {"a": 4.155, "b": 6.888, "c": 5.447}, "sites": [["Sr", "2a", 0.25, 0.25, 0.096], ["Ni", "4e", 0.25, 0.0681, 0.5821], ["Ir", "2b", 0.25, 0.75, 0.4113]], "relaxed_in": "r²SCAN", "starting_structure": "a calculated one from the Alexandria database"}, "values": {"sites": {"Sr": {"Vzz_1e21_V_per_m2": -10.6, "asymmetry": 0.1, "isotope": "87Sr", "quadrupole_coupling_size_MHz": 78.2, "highest_NQR_line_MHz": 13.0}, "Ni": {"Vzz_1e21_V_per_m2": -5.19, "asymmetry": 0.58, "isotope": "61Ni", "quadrupole_coupling_size_MHz": 20.3, "highest_NQR_line_MHz": 10.7}, "Ir": {"Vzz_1e21_V_per_m2": -12.7, "asymmetry": 0.46, "Vzz_axis": "along a", "isotope": "191Ir", "quadrupole_coupling_size_MHz": 250, "highest_NQR_line_MHz": 129}}}, "ground_state": {"method": "r²SCAN", "program": "our DFT code", "energy_above_hull_meV_per_atom": 44, "magnetic_order": "none"}, "notes_on_the_results": {"notes": ["By Löwdin's projections in our DFT code, Ir's d orbitals hold 8.10 electrons, and dxy + dx²−y² − (dxz + dyz)/2 − dz² is +0.17, with z along the axis of Vzz. These counts move charge from anions to cations, so they compare only between sites with like neighbours, and to about 0.03 electron. A positive imbalance makes Vzz more positive, but uneven p orbitals, which aren't counted, often outweigh it.", "The gradient at Ir is less sure than the known error says.", "The gradient at Ni is less sure than the known error says. In our repeats of gradients over 0.3 × 10²¹ V/m² that passed our other checks, our DFT code's and VASP's sizes differed by over a quarter at 17 of 48 sites of Ni, against 4% of the sites of most other elements.", "At Sr and Ni, a coarser mesh of k-points may change the gradient by up to a quarter, or by 0.04 × 10²¹ V/m² where it is small.", "The remaining notes are on the crystal's structure and ground state.", "Another structure of this formula, one from Alexandria in space group R-3m, lies 21 meV per atom below the crystal."]}, "run_times": {"this_property": ["Our DFT code, r²SCAN single point with electric field gradients (8 atoms, 2,464 k-points): 1.9 min on 4 vCPUs (Intel Xeon).", "Our DFT code, r²SCAN single point with electric field gradients on a coarser k-mesh as a check (8 atoms, 1,232 k-points): 3.4 min on 4 vCPUs (Intel Xeon).", "Our DFT code, r²SCAN single point (8 atoms, 576 k-points): 34 s on 4 vCPUs (AMD EPYC).", "Together these used 24 vCPU-minutes."]}}